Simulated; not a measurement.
{"formula": "YB6", "space_group": "Pm-3m", "property": "sound speeds, the Debye temperature, and rough estimates of the thermal conductivity", "method": {"name": "Christoffel's equation for sound, starting from the crystal as relaxed in PBE", "program": "dft", "run_in": "PBE", "by_quantity": ["Debye temperature, longitudinal speed of sound, transverse speed of sound: PBE, from the elastic constants"], "in_general": "The elastic constants, from strained cells in the ground state's own method, give the speeds and the Debye temperature. Cahill's model gives the conductivity of a glass, and Slack's formula a rough one for the crystal, with no scattering calculated and the anharmonicity guessed from Poisson's ratio. In our test on 51 measured crystals, with r²SCAN's elastic constants, Slack's was typically off by a factor of 2.6, either way. The ground state's own program gives the stresses. Our own scripts fit the elastic constants to them, and apply the published formulas."}, "structure": {"cell": {"a": 4.098}, "sites": [["Y", "1a", 0, 0, 0], ["B", "6f", 0.1989, 0.5, 0.5]], "relaxed_in": "PBE", "starting_structure": "a calculated one from the Materials Project"}, "values": {"longitudinal_sound_speed_of_a_polycrystal_in_km/s": 8.64, "shear_sound_speed_of_a_polycrystal_in_km/s": 4.58, "Debye_mean_of_the_sound_speeds_in_km/s": 4.61, "highest_sound_speed_in_any_direction_in_km/s": 11.11, "lowest_sound_speed_in_any_direction_in_km/s": 3.0, "acoustic_impedance_of_a_polycrystal_in_MRayl": 32.0, "Debye_temperature_from_the_elastic_constants_in_K": 641, "least_lattice_thermal_conductivity_at_300_K_by_Cahill's_model_in_W/(m_K)": 1.53, "lattice_thermal_conductivity_at_300_K_by_Slack's_formula_in_W/(m_K)": null}, "notes_on_the_results": {"notes": ["Sound, from the elastic constants by the DFT code's PBE: in a polycrystal 8.64 km/s lengthwise and 4.58 in shear, from a bulk modulus of 173 GPa, a shear modulus of 77.9 GPa and a density of 3.71 g/cm³. Its acoustic impedance is 32.0 MRayl.", "The three waves' speeds in km/s are 11.11, 3.00 and 3.00 along a. Over all directions they range from 3.00 to 11.11.", "Debye temperature: 641 K, from a mean speed of 4.61 km/s, which is over the single crystal's directions and weights the slowest waves most.", "Cahill's model gives 1.53 W/(m K) at 300 K for the conductivity that its lattice would have as a glass, which is roughly the least that it could have.", "In PBE it is a metal, whose electrons carry and scatter heat, so Slack's estimate is left out."]}, "run_times": {"this_calculation": ["PBE relaxation in a fixed cell for the elastic constants, 2 runs (7 atoms, 17×17×17 k-mesh, 5 steps): 10 to 32 s each on 16 vCPUs."]}}